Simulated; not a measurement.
{"formula": "La5RuPb3", "space_group": "P6_3/mcm", "property": "surface energy and work function", "of": {"face": "(0 0 0 1)", "terminations": ["La3Pb3, with La2Ru at 1.79 Å beneath it as cut", "La2Ru, with La3Pb3 at 1.79 Å beneath it as cut"]}, "method": {"name": "r²SCAN on a slab", "program": "dft", "known_error": "In our r²SCAN tests, work functions were 0.2 eV too low on average and up to 0.7 (37 faces of 16 crystals), and five elements' mean surface energies within 21% of measurement; compounds' are untested."}, "notes": ["The surface stress is rough: in our test on one face of a metal, it went from 0.8 to 1.9 N/m with the mesh and the thickness.", "The cut breaks 14.7 La–Pb (3.44 to 3.99 Å), 9.8 La–La (3.58 to 4.24 Å) and 3.7 La–Ru (2.86 Å) bonds per nm², for the two new faces together.", "The slab's two sides differ, so its energy and stress are their means, and any pair of numbers is in the order of the terminations.", "The slab is bare and stoichiometric. A learned potential (PET-OMat) chose its cut and starting positions, from which r²SCAN relaxed it, with its middle held. A reconstruction may have been missed, and no other thickness was tried.", "The values leave out spin–orbit coupling."], "caution": "Some of these results are doubtful; see the notes after them.", "structure": {"cell": {"a": 9.715, "c": 7.17}, "sites": [["La", "4d", "1/3", "2/3", 0], ["La", "6g", 0.2296, 0, 0.25], ["Ru", "2b", 0, 0, 0], ["Pb", "6g", 0.5894, 0, 0.25]], "relaxed_in": "r²SCAN", "starting_structure": "a calculated one from the Materials Project", "slab": {"atoms": 36, "thickness_A": 14.3, "surface_cell": {"a": 9.72, "b": 9.72, "gamma": 120.0}}}, "values": {"mean_surface_energy_J_per_m2": 0.8, "work_function_eV": [3.15, 2.26], "mean_tensile_surface_stress_averaged_over_directions_N_per_m": 0.1, "outer_atoms_move_out_from_slab_middle_A": [{"La": -0.3, "Pb": -0.38}, {"La": 0.04, "Ru": -0.75}]}, "ground_state": {"method": "r²SCAN", "program": "dft", "energy_above_hull_meV_per_atom": 52, "magnetic_order": "none"}, "notes_on_the_results": {"notes": ["Another cut of this face, which the learned potential puts about as low or lower, wasn't calculated to the end or failed a check."]}, "run_times": {"this_property": ["The learned potential PET-OMat, first guess at the structure, which DFT may not use (18 atoms): 14 s on 4 vCPUs (AMD EPYC).", "The learned potential PET-OMat, screening and relaxations of candidate slabs, 3 runs (at most 112 atoms): from 52 s (1 face) to 7.6 min (12 faces) on 16 vCPUs, summing to 9.9 min.", "r²SCAN relaxation in a fixed cell, 4 runs (cell with vacuum): from 57 s (36 atoms, 16 k-points, 8 steps) to 2.9 min (72 atoms, 12 k-points, 8 steps) on 16 vCPUs, summing to 6.9 min.", "r²SCAN single point, 8 runs: from 16 s (18 atoms, 360 k-points) to 6.3 min (72 atoms, 24 k-points, cell with vacuum) on 16 vCPUs, summing to 14 min.", "Together these used 8.3 vCPU-hours.", "These runs were for 4 cuts of its faces together."]}}